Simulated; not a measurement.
{"formula": "NbO2", "space_group": "P2_1/c", "property": "band gap", "method": {"name": "HSE06, without phonons or spin–orbit coupling", "program": "dft", "known_error": "In our tests on 27 semiconductors to which it gave under 1 eV, HSE06 missed the measured gap by 0.2 eV on average."}, "notes": ["HSE06's band edges were sought on its k-mesh, at points where the ground state's bands lie at or near their edges, and where its own levels pointed to a narrower gap. So a place that symmetry doesn't fix is usually taken from those bands, and is only rough.", "Coordinates of k are in the reciprocal axes of the conventional cell."], "caution": "The crystal's structure or ground state is in some doubt; see the notes after the results.", "structure": {"cell": {"a": 5.093, "b": 4.862, "c": 5.685, "beta": 92.81}, "sites": [["Nb", "4e", 0.2299, 0.02, 0.1279], ["O", "4e", 0.1051, 0.7404, 0.8667], ["O", "4e", 0.4082, 0.2091, 0.8743]], "relaxed_in": "r²SCAN", "starting_structure": "a calculated one from the Open Quantum Materials Database"}, "values": {"band_gap_eV": 0.54, "gap_type": "indirect", "valence_top_at": "zone-boundary point k = (0.5, 0, 0)", "conduction_bottom_at": "Γ", "least_direct_gap_eV": 0.9, "least_direct_gap_at": "near k = (0.31, 0, 0.08)"}, "measured": ["Measured on NbO2 (I41/a): band gap 0.88 eV."], "ground_state": {"method": "r²SCAN", "program": "dft", "energy_above_hull_meV_per_atom": 43, "band_gap_eV": 0.0, "magnetic_order": "none"}, "notes_on_the_results": {"notes": ["The structure was relaxed as a metal's, since r²SCAN leaves it no gap.", "The remaining notes are on the crystal's structure and ground state.", "The crystal's relaxation began in space group Pbcn with 12 atoms in the primitive cell, and didn't keep that symmetry.", "The crystal lies 43 meV per atom above another structure of this formula, one from the Materials Project in space group I4_1/a.", "The ground state's bands, in r²SCAN, touch or overlap only slightly, and that functional can close a real gap."]}, "run_times": {"this_property": ["HSE06 single point with band energies, 5 runs (12 atoms, 108 k-points): from 41 s (bands at 6 k-points) to 59 s (bands at 11 k-points) on 16 vCPUs (Intel Xeon), summing to 4.4 min.", "HSE06 single point (12 atoms, 108 k-points): 62 s on 16 vCPUs (Intel Xeon).", "Together these used 87 vCPU-minutes."]}}